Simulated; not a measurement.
{"formula": "Na2Cd3Br8", "space_group": "C2/m", "property": "orbital make-up of the electronic states", "method": {"name": "r²SCAN+rVV10, with Löwdin's projections of the states", "program": "our DFT code", "known_error": "In our tests on 61 crystals, our DFT code and VASP agreed within 0.05 eV on a centre and 1 point on a share nine times in ten, but another choice of orbitals often changes a share by 10 to 60% of itself, and typically moves a centre by 0.1 eV, or by 0.3 for an early metal's d and 0.7 for a metal's p."}, "notes": ["Our DFT code projects the states on free atoms' orbitals, made orthogonal by Löwdin's method, and our own script averages over energy, so counts and shares are approximate.", "A shell's centre is the mean energy of the middle 80% of its filled states, over all its element's atoms, and its marks are the means around their 10% and 90% points. Its count includes its share of the bonds, so a formally empty shell has one too.", "In our tests against measurement (in arXiv:1505.05245 and arXiv:2007.11150), r²SCAN put the d states of Zn and Cd 1.6 to 3.2 eV too high.", "Energies are from the valence-band top, and states are counted down to −17 eV. A shell may have gaps between its marks, so its centre is a mean and needn't be a level. Weight in a distant band can pull a mark far out, and the centre too.", "The shares of the highest filled and the lowest empty state are means over any states that are degenerate with them. Those within 0.3 eV can differ, since a flatter band nearby can outweigh that state.", "These states are calculated without spin–orbit coupling, which would split Br 4p.", "The remaining notes are on the crystal's structure and ground state.", "The gap of a halide in r²SCAN+rVV10 is typically 25 to 35% too narrow, by our tests."], "caution": "Some of these results are doubtful; see the notes after them.", "structure": {"cell": {"a": 13.271, "b": 8.131, "c": 6.944, "beta": 91.53}, "sites": [["Na", "4i", 0.2743, 0, 0.9815], ["Cd", "2a", 0, 0, 0], ["Cd", "4h", 0, 0.2572, 0.5], ["Br", "4i", 0.117, 0, 0.3379], ["Br", "4i", 0.3784, 0, 0.6312], ["Br", "8j", 0.1208, 0.2348, 0.8344]], "relaxed_in": "r²SCAN+rVV10", "starting_structure": "a calculated one from the Alexandria database"}, "values": {"filled_shells": {"Cd 4d": {"electrons_per_atom": 10.0, "centre_eV": -6.96, "lower_mark_eV": -7.1, "upper_mark_eV": -6.8}, "Br 4p": {"electrons_per_atom": 5.7, "centre_eV": -1.24, "lower_mark_eV": -3.0, "upper_mark_eV": -0.2}}, "shares_within_0.3_eV_of_the_valence_band_top_percent": {"Br 4p": 97, "Cd 4d": 2, "the rest": 1}, "shares_within_0.3_eV_of_the_conduction_band_bottom_percent": {"Br 4p": 15, "the rest": 84}, "shares_of_the_highest_filled_state_percent": {"Br 4p": 97, "Cd 4d": 2}, "shares_of_the_lowest_empty_state_percent": {"Br 4p": 12, "the rest": 88}}, "ground_state": {"method": "r²SCAN+rVV10", "program": "our DFT code", "energy_above_hull_meV_per_atom": 30, "magnetic_order": "none"}, "notes_on_the_results": {"notes": ["The rest of the states lies in shells that aren't named, such as most elements' outer s, or in no orbital, as between the atoms. At the conduction-band bottom it is so large that the named shells are a poor description. Most metals' empty p shells aren't projected on, so their neighbours' counts and shares take in part of that weight.", "The remaining notes are on the crystal's structure and ground state.", "The crystal's relaxation moved far from the starting structure."]}, "run_times": {"this_property": ["Our DFT code, r²SCAN+rVV10 single point with density of states (13 atoms, 4×4×4 k-mesh, 8×8×8 k-mesh for the density of states): 16 s on 16 vCPUs (AMD EPYC)."]}}